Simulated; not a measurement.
{"formula": "FeCoPt2", "space_group": "I4/mmm", "property": "electric field gradients and quadrupole couplings", "method": {"name": "r²SCAN", "program": "dft", "known_error": "These runs use the DFT code's usual PAW data, as the ground state did."}, "notes": ["The gradients are for atoms at rest. Vzz is the tensor's principal value of largest size. A coupling is the size of eQVzz/h, for the isotope's tabulated quadrupole moment Q (Stone, IAEA, INDC(NDS)-0833, 2021).", "Spin–orbit coupling is left out, which can move the gradients at and beside Pt. In our tests it moved some heavy elements' by next to nothing, and Bi's in Bi₂Se₃ by over half.", "We haven't compared a gradient at Pt with measurement, so the known error doesn't cover it.", "The gradients are those of the magnetic state, whose order, uneven filling of the orbitals or slight distortion can give a site a gradient or an asymmetry that the structure's symmetry forbids. Where it makes a site's atoms differ, the largest is given. An NQR line leaves out the hyperfine field of that order, which would split it.", "The remaining notes are on the crystal's structure and ground state.", "r²SCAN can give a metal moments that are too large, or that the real one lacks, and can choose the wrong order."], "caution": "Some of these results are doubtful; see the notes after them.", "values": {"sites": {"Fe": {"Vzz_1e21_V_per_m2": -1.86, "asymmetry": 0.0}, "Co": {"Vzz_1e21_V_per_m2": -4.38, "asymmetry": 0.0, "isotope": "59Co", "quadrupole_coupling_size_MHz": 44.5, "highest_NQR_line_MHz": 9.53}, "Pt": {"Vzz_1e21_V_per_m2": 7.44, "asymmetry": 0.0, "Vzz_axis": "along c"}}}, "structure": {"cell": {"a": 3.83, "c": 7.447}, "sites": [["Fe", "2a", 0, 0, 0], ["Co", "2b", 0, 0, 0.5], ["Pt", "4d", 0, 0.5, 0.25]], "relaxed_in": "r²SCAN", "starting_structure": "a calculated one from the Alexandria database"}, "ground_state": {"method": "r²SCAN", "program": "dft", "energy_above_hull_meV_per_atom": 0, "magnetic_order": "ferromagnetic"}, "notes_on_the_results": {"notes": ["By Löwdin's projections in the DFT code, Pt's d orbitals hold 9.05 electrons, and dxy + dx²−y² − (dxz + dyz)/2 − dz² is −0.06, with z along the axis of Vzz. These counts move charge from anions to cations, so they compare only between sites with like neighbours, and to about 0.03 electron. A positive imbalance makes Vzz more positive, but uneven p orbitals, which aren't counted, often outweigh it.", "The gradient at Pt is what is left of large parts that cancel.", "At Fe and Co, a coarser mesh of k-points may change the gradient by up to a quarter, or by 0.04 × 10²¹ V/m² where it is small."]}, "run_times": {"this_property": ["r²SCAN single point with electric field gradients (4 atoms, 18,000 k-points, spin-polarised): 46 s on 16 vCPUs (Intel Xeon).", "r²SCAN single point with electric field gradients on a coarser k-mesh as a check (4 atoms, 7,776 k-points, spin-polarised): 6.8 min on 4 vCPUs (Intel Xeon).", "r²SCAN single point (4 atoms, 3,888 k-points, spin-polarised): 91 s on 4 vCPUs (AMD EPYC).", "Together these used 45 vCPU-minutes."]}}